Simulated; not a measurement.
{"material": "amorphous SiO₂/largely crystalline HfO₂ with an oxide layer of 75% C and 25% Al", "family": "dipole layers between amorphous silica and largely crystalline hafnia", "design": {"dopant": "C", "codopant": "Al", "share": 25}, "added_cations_1e14_per_cm2": {"Al": 1.81, "C": 5.44}, "method": "Learned potentials made this structure. NEP89 quenched the two films, and PET-MAD relaxed them, and then, with every mass set to 25 u, melted the middle of the stack at 5000 K, held it at 3200 K for 4.5 ps, cooled it to 1400 K in 9 ps and then to 100 K, and relaxed it. r²SCAN at 500 eV (PAW, Γ point, dipole correction) then relaxed it for up to 12 steps, towards 0.12 eV/Å. Atoms tagged 0 stayed where the potentials put them, and those tagged 2 moved as one body. The undoped stacks' and crystalline oxides' values were calculated beforehand in the DFT code, with the same PAW files. A threshold shift is the vacuum step of a blank, which is the same stack with a layer of HfO₂, less this stack's. In trials with C alone, no chain of bonds joined the silica to the hafnia in 12 of 16 cells. The shift of such a cell is that of two separate faces with the oxide between them, and not of a bonded gate stack. About half of the carbon was free CO₂.", "check_against_measurements": "This method missed its check: for six elements, differences between mean shifts were 0.32 V off, where 0.25 was allowed and predicting no change gives 0.44. That supports a large change's direction, and not its size. The other quantities are unchecked. Measured with Al alone, in other stacks: +40 mV for each 10¹⁴/cm² (Suarez-Segovia et al., IEEE Electron Device Letters), and +0.12 V for 0.56 nm of its oxide (Zheng et al., IEEE Transactions on Electron Devices, 2022). No measured shift was compared for C.", "limits": "There is no silicon channel, gate metal or fixed charge, and the layer was put at the interface by hand. The potentials have no explicit long-range electrostatics. PET-MAD's energies favour large dipoles more than r²SCAN's do, so it probably exaggerates differences between layers. The slab's free faces can set its gap. The melt's height is fixed by an assumed volume for each oxide, which the added thickness mostly repeats.", "note": "This is one small glass. Its step scatters from glass to glass by 0.6 to 1.2 V, depending on the layer, so only the mean of many is a prediction. A state's shares are as the DFT code divides it among the atoms, and another division would give other shares.", "zero_of_the_shifts": "The blank only adds HfO₂ to HfO₂, which should shift nothing, yet its vacuum step lies 0.26 ± 0.05 V from that of the stack with no layer, for an unknown cause. So the zero of these shifts is unsure by about that much, and those from the blank were mostly more negative than the measured ones.", "threshold_shift_of_all_cells_V": {"mean": -0.354, "standard_error": 0.119, "cells": 121, "mean_from_the_stack_with_no_layer": -0.088}, "r2SCAN": {"vacuum_step_hafnia_less_silica_eV": -1.282, "slab_gap_eV": 3.917, "highest_filled_state_shares": {"O": 0.95, "Si": 0.0, "Hf": 0.05, "C": 0.0, "Al": 0.0}, "lowest_empty_state_shares": {"O": 0.4, "Si": 0.0, "Hf": 0.59, "C": 0.01, "Al": 0.0}, "threshold_shift_V": -0.306, "largest_force_left_eV_per_angstrom": 1.364, "dopants": {"Al": {"effective_coordination_number": 3.89, "oxygen_bond_angstrom": 1.759, "share_of_its_oxygens_on_Si": 0.29, "share_of_its_oxygens_on_Hf": 0.57}, "C": {"effective_coordination_number": 2.32, "oxygen_bond_angstrom": 1.204, "share_of_its_oxygens_on_Si": 0.0, "share_of_its_oxygens_on_Hf": 0.43}}, "Si_O_Si_bridges": 47, "oxygens_on_one_Si": 2, "O_O_bonds": 0}, "structure_from_the_learned_potentials": {"cell_angstrom": [10.5, 10.5, 30.0], "elements": "O Si O O Si O O O O O O O Si Si O O Si Si O O Si O O O O O O Si Si O Si Si O Si Si Si O Si O O O Si Si O O O O O Si Si O O Si Si O O O O O O Si O O O O Si O O O O Si O O O O Hf O O Hf O O O O O O O Hf O O O O O O Hf O O O O Hf O O O Hf Hf O O Hf Hf O O O O O O O O Hf O Hf O Hf Hf O Hf O Hf O Hf O Hf Hf O Hf O O Hf O Hf Hf O O Hf O Hf O C O O C O O C Al O O O O O O C C O O C Al O O", "tags": "11101010001001110000010010011111101100010101111100010010000101001011001012222211221111222121212211221211112221111112122212222121211121212221121111111111111111111111111", "positions_angstrom": [[2.404, 5.369, 10.312], [2.072, 8.243, 11.972], [10.137, 2.007, 11.217], [10.174, 3.996, 5.325], [5.975, 1.525, 11.905], [6.128, 1.006, 5.803], [5.686, 1.438, 10.312], [4.032, 7.667, 8.426], [0.287, 7.834, 7.641], [8.171, 8.088, 7.99], [5.476, 0.099, 12.529], [9.475, 1.37, 5.716], [5.433, 10.312, 6.697], [2.93, 4.029, 9.533], [9.825, 8.499, 10.005], [8.909, 10.297, 11.578], [9.619, 8.668, 8.391], [2.504, 10.096, 6.959], [2.319, 4.42, 5.703], [2.261, 8.677, 6.157], [0.765, 8.012, 6.096], [7.09, 6.949, 10.152], [1.303, 0.606, 6.586], [10.314, 9.224, 5.486], [9.198, 8.108, 12.767], [5.412, 8.695, 6.38], [7.575, 3.194, 5.627], [2.104, 5.3, 11.929], [4.804, 9.234, 11.936], [4.168, 3.511, 10.406], [6.569, 6.604, 11.676], [8.703, 1.284, 11.08], [10.032, 4.26, 9.964], [4.936, 7.294, 7.122], [4.67, 4.094, 11.826], [0.498, 3.284, 10.784], [6.409, 2.52, 7.929], [6.594, 1.3, 8.99], [6.242, 6.45, 7.569], [1.727, 2.931, 9.752], [8.523, 5.543, 8.549], [9.799, 8.974, 11.586], [10.264, 0.127, 6.37], [8.119, 1.295, 9.557], [0.987, 4.124, 12.089], [3.374, 8.924, 12.678], [5.671, 5.278, 11.469], [5.744, 7.947, 12.142], [9.132, 2.937, 6.033], [0.816, 5.0, 5.957], [6.099, 10.469, 8.18], [2.362, 8.008, 10.402], [6.217, 2.586, 6.304], [9.75, 4.507, 8.423], [1.715, 6.746, 12.526], [9.269, 3.171, 7.637], [0.504, 5.069, 7.555], [4.152, 6.164, 6.246], [0.719, 6.55, 5.393], [4.5, 9.444, 10.352], [3.755, 4.588, 6.476], [3.443, 4.745, 12.675], [2.544, 9.824, 8.551], [3.454, 4.271, 8.04], [0.835, 9.26, 12.068], [7.463, 6.754, 8.562], [5.23, 2.786, 12.608], [7.556, 1.86, 12.079], [3.888, 0.28, 6.556], [4.923, 3.544, 5.978], [3.376, 8.748, 9.419], [9.679, 10.195, 7.833], [2.28, 6.701, 18.388], [2.776, 2.424, 22.655], [0.051, 2.416, 22.85], [4.181, 7.666, 23.145], [2.809, 0.667, 24.606], [8.06, 0.668, 24.606], [1.376, 2.604, 20.891], [8.748, 9.302, 18.744], [0.044, 5.912, 22.854], [8.054, 4.167, 24.621], [4.169, 4.333, 21.098], [4.654, 5.78, 19.018], [9.293, 7.687, 21.052], [0.034, 2.335, 16.73], [9.427, 4.163, 23.145], [2.804, 4.164, 24.616], [0.37, 0.661, 24.665], [3.078, 2.367, 19.693], [2.768, 5.91, 22.658], [6.417, 7.815, 17.682], [8.018, 5.91, 22.66], [8.38, 7.84, 17.292], [8.027, 2.426, 22.66], [0.051, 9.411, 22.846], [8.283, 1.448, 18.565], [3.866, 0.539, 20.725], [1.518, 2.415, 24.238], [8.057, 7.664, 24.611], [1.123, 0.454, 20.741], [5.616, 7.67, 24.675], [7.902, 9.082, 20.637], [10.196, 0.334, 19.198], [4.012, 7.655, 21.02], [9.296, 4.175, 21.07], [4.18, 4.167, 23.145], [6.769, 2.418, 24.242], [5.297, 9.415, 22.853], [1.484, 4.473, 20.521], [6.241, 2.126, 19.981], [4.376, 1.052, 18.579], [6.857, 7.291, 20.47], [3.656, 8.972, 18.876], [10.024, 8.8, 16.356], [0.366, 7.664, 24.67], [8.449, 5.941, 20.394], [5.62, 0.667, 24.668], [9.432, 7.662, 23.142], [5.613, 4.167, 24.674], [2.448, 8.306, 17.329], [4.186, 0.669, 23.141], [2.805, 7.664, 24.613], [6.764, 5.916, 24.245], [5.302, 2.419, 22.852], [2.616, 6.074, 20.328], [5.294, 5.918, 22.859], [6.431, 0.615, 18.421], [2.775, 9.414, 22.657], [5.21, 7.703, 19.338], [2.343, 9.266, 20.466], [1.193, 9.607, 18.596], [1.517, 9.411, 24.237], [8.818, 6.381, 18.471], [8.027, 9.414, 22.658], [5.244, 3.952, 19.6], [0.363, 4.162, 24.671], [9.437, 0.663, 23.14], [6.767, 9.416, 24.239], [7.124, 4.441, 19.872], [7.246, 8.038, 15.332], [1.513, 5.911, 24.242], [8.918, 0.508, 20.926], [8.223, 2.548, 20.35], [0.305, 4.486, 17.555], [1.903, 0.506, 15.015], [5.985, 3.167, 17.324], [6.216, 10.327, 16.671], [6.528, 3.548, 16.357], [7.469, 6.242, 12.952], [1.443, 7.6, 20.781], [10.489, 7.766, 15.725], [8.25, 7.38, 13.998], [4.035, 3.968, 15.518], [10.346, 2.33, 19.614], [6.198, 9.673, 19.74], [4.102, 8.258, 16.25], [2.148, 10.431, 16.0], [1.217, 7.557, 15.651], [0.164, 3.418, 17.144], [2.915, 4.132, 15.261], [1.788, 4.265, 15.044], [7.091, 3.901, 15.426], [3.796, 1.279, 19.678], [5.786, 8.681, 16.205], [1.661, 1.097, 14.059], [9.566, 6.908, 15.318]]}, "structure_after_r2SCAN": {"cell_angstrom": [10.5, 10.5, 30.0], "elements": "O Si O O Si O O O O O O O Si Si O O Si Si O O Si O O O O O O Si Si O Si Si O Si Si Si O Si O O O Si Si O O O O O Si Si O O Si Si O O O O O O Si O O O O Si O O O O Si O O O O Hf O O Hf O O O O O O O Hf O O O O O O Hf O O O O Hf O O O Hf Hf O O Hf Hf O O O O O O O O Hf O Hf O Hf Hf O Hf O Hf O Hf O Hf Hf O Hf O O Hf O Hf Hf O O Hf O Hf O C O O C O O C Al O O O O O O C C O O C Al O O", "tags": "11101010001001110000010010011111101100010101111100010010000101001011001012222211221111222121212211221211112221111112122212222121211121212221121111111111111111111111111", "positions_angstrom": [[2.399, 5.309, 10.314], [2.082, 8.172, 11.957], [10.124, 1.944, 11.198], [10.174, 3.996, 5.325], [5.976, 1.486, 11.905], [6.128, 1.006, 5.803], [5.69, 1.433, 10.314], [4.032, 7.667, 8.426], [0.287, 7.834, 7.641], [8.171, 8.088, 7.99], [5.456, 0.061, 12.522], [9.475, 1.37, 5.716], [5.433, 10.312, 6.697], [2.893, 3.973, 9.509], [9.881, 8.504, 9.977], [8.936, 10.218, 11.631], [9.619, 8.668, 8.391], [2.504, 10.096, 6.959], [2.319, 4.42, 5.703], [2.261, 8.677, 6.157], [0.765, 8.012, 6.096], [7.021, 6.964, 10.106], [1.303, 0.606, 6.586], [10.314, 9.224, 5.486], [9.255, 7.859, 12.566], [5.412, 8.695, 6.38], [7.575, 3.194, 5.627], [2.082, 5.218, 11.924], [4.828, 9.169, 11.938], [4.075, 3.382, 10.418], [6.49, 6.52, 11.577], [8.702, 1.196, 11.097], [9.998, 4.237, 9.968], [4.936, 7.294, 7.122], [4.609, 4.034, 11.793], [0.462, 3.231, 10.753], [6.409, 2.52, 7.929], [6.594, 1.3, 8.99], [6.242, 6.45, 7.569], [1.662, 2.9, 9.682], [8.523, 5.543, 8.549], [9.842, 8.906, 11.555], [10.264, 0.127, 6.37], [8.11, 1.226, 9.578], [0.959, 4.05, 12.069], [3.397, 8.826, 12.669], [5.471, 5.297, 11.325], [5.793, 7.894, 12.178], [9.132, 2.937, 6.033], [0.816, 5.0, 5.957], [6.099, 10.469, 8.18], [2.352, 7.99, 10.383], [6.217, 2.586, 6.304], [9.75, 4.507, 8.423], [1.705, 6.679, 12.48], [9.269, 3.171, 7.637], [0.504, 5.069, 7.555], [4.152, 6.164, 6.246], [0.719, 6.55, 5.393], [4.516, 9.386, 10.362], [3.755, 4.588, 6.476], [3.399, 4.644, 12.693], [2.544, 9.824, 8.551], [3.454, 4.271, 8.04], [0.856, 9.203, 12.11], [7.463, 6.754, 8.562], [5.269, 2.781, 12.591], [7.563, 1.767, 12.106], [3.888, 0.28, 6.556], [4.923, 3.544, 5.978], [3.372, 8.739, 9.414], [9.679, 10.195, 7.833], [2.291, 6.2, 17.899], [2.832, 1.977, 22.179], [0.106, 1.969, 22.374], [4.236, 7.219, 22.669], [2.864, 0.22, 24.13], [8.116, 0.221, 24.131], [1.395, 2.16, 20.419], [8.917, 8.818, 18.291], [0.1, 5.466, 22.378], [8.11, 3.72, 24.145], [4.245, 3.892, 20.62], [4.689, 5.355, 18.554], [9.364, 7.236, 20.583], [0.034, 0.929, 16.472], [9.483, 3.716, 22.67], [2.86, 3.718, 24.14], [0.425, 0.214, 24.189], [3.125, 1.942, 19.233], [2.823, 5.463, 22.182], [6.564, 7.337, 17.283], [8.073, 5.464, 22.184], [8.538, 7.343, 16.888], [8.083, 1.98, 22.184], [0.106, 8.964, 22.37], [8.306, 0.988, 18.086], [3.929, 0.103, 20.234], [1.574, 1.968, 23.762], [8.113, 7.217, 24.135], [1.192, 0.008, 20.25], [5.671, 7.224, 24.199], [8.005, 8.652, 20.159], [10.316, -0.128, 18.682], [4.085, 7.218, 20.558], [9.361, 3.704, 20.593], [4.236, 3.72, 22.669], [6.825, 1.972, 23.766], [5.352, 8.968, 22.378], [1.564, 4.024, 20.055], [6.28, 1.698, 19.491], [4.394, 0.623, 18.084], [6.942, 6.862, 20.04], [3.751, 8.474, 18.4], [10.297, 8.176, 15.991], [0.421, 7.217, 24.194], [8.513, 5.477, 19.952], [5.676, 0.22, 24.192], [9.488, 7.215, 22.666], [5.669, 3.72, 24.198], [2.536, 7.806, 16.864], [4.242, 0.222, 22.666], [2.861, 7.217, 24.137], [6.82, 5.469, 23.77], [5.357, 1.972, 22.376], [2.687, 5.627, 19.829], [5.349, 5.472, 22.383], [6.443, 0.193, 17.928], [2.83, 8.967, 22.181], [5.316, 7.252, 18.898], [2.441, 8.815, 19.989], [1.339, 9.149, 18.121], [1.572, 8.964, 23.762], [8.936, 5.86, 18.039], [8.082, 8.967, 22.182], [5.294, 3.514, 19.113], [0.418, 3.716, 24.196], [9.493, 0.216, 22.664], [6.823, 8.969, 23.764], [7.165, 4.009, 19.409], [7.414, 7.628, 15.008], [1.569, 5.464, 23.766], [8.985, 0.078, 20.45], [8.267, 2.086, 19.861], [-0.502, 3.207, 16.592], [2.356, 0.187, 14.588], [6.098, 2.714, 16.808], [6.235, 9.861, 16.206], [6.651, 3.288, 15.938], [7.488, 5.943, 12.68], [1.525, 7.161, 20.294], [10.665, 7.12, 15.329], [8.396, 6.959, 13.721], [4.089, 4.215, 15.688], [10.41, 1.883, 19.103], [6.311, 9.242, 19.236], [4.227, 7.713, 15.843], [2.381, 9.891, 15.445], [1.372, 6.848, 15.21], [-0.246, 2.077, 16.561], [2.964, 4.076, 15.41], [1.846, 3.894, 15.154], [7.208, 3.826, 15.094], [3.833, 0.853, 19.196], [5.898, 8.182, 15.816], [2.324, 1.008, 13.774], [9.674, 6.334, 14.931]]}, "run_times": ["melt and quench of 2 cells with the learned potential PET-MAD, 64 runs (167 atoms): 2,160 to 5,905 s each on 4 vCPUs (AMD EPYC, Intel Xeon).", "r²SCAN relaxation, 125 runs (167 atoms): 148 to 845 s each on 16 vCPUs (AMD EPYC, Intel Xeon).", "HSE06 single point, 4 runs (167 atoms): 375 to 515 s each on 16 vCPUs (AMD EPYC)."]}